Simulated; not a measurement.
{"material": "Zn(0001) on ZrC(110) (rock salt structure)", "family": "metal films on conducting carbides and nitrides", "design": {"metal": "Zn(0001)", "substrate": "ZrC(110)"}, "interface": "Zn(0001) on ZrC(110) (rock salt structure)", "metal_structure": "hcp", "model": "A clean film on a clean face, at 0 K. It is strained to a common cell with at least six of its atoms to a layer, and never to a smaller one or a multiple of that, even where the two lattices match, so it usually meets the face at many different sites. The work of adhesion is the work to part them, or twice the metal's surface energy if that is less. The contact angle follows from it by the Young–Dupré equation.", "method": "r²SCAN+rVV10 with PAW at 450 eV, in the DFT code. The learned potential PET-MAD searched for the face's reconstruction and the film's placing, and DFT relaxed the lowest that it found, with the ceramic's lower half held and the film's outer layers rigid. There is no dipole correction. The ceramic's surface energy is that of the lowest reconstruction that PET-MAD found in short searches of the face's smallest cell and of larger ones, by r²SCAN+rVV10, with its own PAW datasets and a smooth cutoff centred on 390 eV. It was relaxed on the slab's top, and the underside's share was taken off, so that the value is for a slab with it on both faces. A longer search might lower it. Each material's crystal, the ceramic's surface energy, the metal's and an insulator's band edges were calculated once beforehand, and aren't among this design's timed runs. The crystals and edges are from the DFT code, and a surface energy whose method isn't given above is from the DFT code.", "check_against_measurements": {"summary": "The work of adhesion was compared with published wetting, mostly read at second hand (Samsonov 1980, Xiao 1996, Nicholas 1998, Frage 2002, and others). Nearly all is of liquid drops, whose works were divided by 0.78, the median ratio of the liquids' measured tensions to the calculated surface energies. Only six pairs on these crystals were scored, too few for a verdict. Changes between Ag, Cu, Co and Ni on TiN were 0.89 J/m² off, against 1.68 for predicting none. The one change of substrate was 2.7 J/m² off, against a single doubtful angle for Co on ZrN, so the least change is supported only for a change of metal. On TiN and TiC, Ag, Cu, Co and Sn came out 0.5 to 1.2 J/m² too high. Pairs that reacted in the laboratory or were disputed were left out, though some are allowed here, such as Co on TiC. The angle was not scored, and the height is unchecked. Those six are all on the rock salt structure. Two that were found later, Cu on Mo₂C and Ag on Ti₂SnC, were missed by 0.1 and 0.2 J/m². The second was calculated to wet fully, so its value is just twice silver's surface energy. The other structures are unchecked, as are films of Sb, Bi and compounds.", "properties": {"work of adhesion": {"bar": "missed, with an error in a change of 1.30 J/m² where at most 0.45 was allowed, on 4 independent changes where 8 were needed", "least_change_taken_as_resolved": "1.5 J/m²"}}}, "caution": "Some of these results are doubtful; see the notes after them.", "work_of_adhesion_J_per_m2": null, "work_to_part_J_per_m2": null, "work_to_part_before_sides_relax_J_per_m2": null, "work_to_part_by_PET_MAD_J_per_m2": null, "given_back_as_sides_relax_J_per_m2": null, "contact_angle_degrees": null, "metal_surface_energy_J_per_m2": 0.58, "ceramic_surface_energy_mean_of_both_faces_J_per_m2": 3.29, "first_layer_above_highest_ceramic_atom_angstrom": 2.14, "first_layer_to_nearest_ceramic_atom": {"Zn–Zr": {"least_angstrom": 2.84, "mean_angstrom": 3.02, "film_atoms": 8, "film_atoms_near_the_least": 7, "near_means_within_angstrom": 0.35}, "Zn–C": {"least_angstrom": 2.0, "mean_angstrom": 2.91, "film_atoms": 8, "film_atoms_near_the_least": 3, "near_means_within_angstrom": 0.35}}, "in_the_top_angstrom_of_a_cell_of_the_bare_face": "1 C and 1 Zr, for the reconstruction under the film", "area_angstrom2": 46.9, "film_principal_strains": [0.0374, -0.0471], "angle_as_laid_between_film_shortest_in_plane_bond_and_face_shortest_repeat_degrees": 0.0, "k_mesh": [5, 3, 1], "structure_relaxed_by_PET_MAD": {"cell_angstrom": [[0.0, 4.703, 0.0], [-9.977, 0.0, 0.0], [0.0, 0.0, 27.188]], "elements": ["Zr", "Zr", "Zr", "C", "C", "C", "Zr", "Zr", "Zr", "C", "C", "C", "Zr", "Zr", "Zr", "C", "C", "C", "Zr", "Zr", "Zr", "C", "C", "C", "Zr", "Zr", "Zr", "C", "C", "C", "Zn", "Zn", "Zn", "Zn", "Zn", "Zn", "Zn", "Zn", "Zn", "Zn", "Zn", "Zn", "Zn", "Zn", "Zn", "Zn", "Zn", "Zn", "Zn", "Zn", "Zn", "Zn", "Zn", "Zn", "Zn", "Zn", "Zn", "Zn", "Zn", "Zn", "Zn", "Zn"], "positions_angstrom": [[-4.986, 2.353, 5.546], [-1.66, 2.353, 5.546], [-8.311, 2.353, 5.546], [-4.989, 4.703, 5.5], [-1.664, 4.703, 5.5], [-8.315, 4.703, 5.5], [-6.65, 0.001, 7.051], [-3.324, 0.001, 7.051], [-9.976, 0.001, 7.051], [-6.65, 2.353, 7.003], [-3.324, 2.353, 7.003], [-9.975, 2.353, 7.003], [-4.988, 2.352, 8.739], [-1.663, 2.352, 8.739], [-8.314, 2.352, 8.739], [-4.988, 0.0, 8.739], [-1.663, 0.0, 8.739], [-8.314, 0.0, 8.739], [-6.651, 0.0, 10.4], [-3.335, -0.002, 10.381], [-9.973, 0.001, 10.407], [-6.662, 2.352, 10.482], [-3.329, 2.347, 10.452], [-9.964, 2.353, 10.473], [-4.971, 2.353, 12.025], [-1.675, 2.352, 11.991], [-8.321, 2.359, 12.034], [-4.98, -0.016, 11.986], [-1.644, -0.008, 12.004], [-8.324, 0.021, 12.049], [-3.242, -0.001, 13.205], [-0.622, 2.345, 14.664], [-4.872, -0.144, 14.968], [-3.324, 2.281, 14.574], [-6.661, 0.033, 13.232], [-6.224, 2.202, 14.697], [-10.034, 0.029, 13.298], [-8.398, 3.567, 14.833], [-3.345, 0.711, 16.924], [-2.142, 3.046, 16.823], [-6.036, 0.797, 17.075], [-4.644, 3.035, 16.985], [-8.37, 1.125, 15.867], [-7.17, 3.195, 17.082], [-0.814, 0.559, 16.567], [-9.661, 3.0, 17.135], [-2.157, -0.06, 19.318], [-0.91, 2.291, 19.318], [-4.651, -0.06, 19.318], [-3.404, 2.291, 19.318], [-7.145, -0.06, 19.318], [-5.898, 2.291, 19.318], [-9.639, -0.06, 19.318], [-8.392, 2.291, 19.318], [-3.404, 0.724, 21.688], [-2.157, 3.075, 21.688], [-5.898, 0.724, 21.688], [-4.651, 3.075, 21.688], [-8.392, 0.724, 21.688], [-7.145, 3.075, 21.688], [-0.91, 0.724, 21.688], [-9.639, 3.075, 21.688]]}, "structure_relaxed_by_DFT": {"cell_angstrom": [[0.0, 4.703, 0.0], [-9.977, 0.0, 0.0], [0.0, 0.0, 27.188]], "elements": ["Zr", "Zr", "Zr", "C", "C", "C", "Zr", "Zr", "Zr", "C", "C", "C", "Zr", "Zr", "Zr", "C", "C", "C", "Zr", "Zr", "Zr", "C", "C", "C", "Zr", "Zr", "Zr", "C", "C", "C", "Zn", "Zn", "Zn", "Zn", "Zn", "Zn", "Zn", "Zn", "Zn", "Zn", "Zn", "Zn", "Zn", "Zn", "Zn", "Zn", "Zn", "Zn", "Zn", "Zn", "Zn", "Zn", "Zn", "Zn", "Zn", "Zn", "Zn", "Zn", "Zn", "Zn", "Zn", "Zn"], "positions_angstrom": [[-4.986, 2.353, 5.546], [-1.66, 2.353, 5.546], [-8.311, 2.353, 5.546], [-4.989, 4.703, 5.5], [-1.664, 4.703, 5.5], [-8.315, 4.703, 5.5], [-6.65, 0.001, 7.051], [-3.324, 0.001, 7.051], [-9.976, 0.001, 7.051], [-6.65, 2.353, 7.003], [-3.324, 2.353, 7.003], [-9.975, 2.353, 7.003], [-4.988, 2.352, 8.739], [-1.663, 2.352, 8.739], [-8.314, 2.352, 8.739], [-4.988, 0.0, 8.739], [-1.663, 0.0, 8.739], [-8.314, 0.0, 8.739], [-6.644, -0.002, 10.382], [-3.327, -0.003, 10.372], [-9.97, -0.001, 10.39], [-6.655, 2.352, 10.465], [-3.324, 2.345, 10.443], [-9.965, 2.352, 10.463], [-4.972, 2.351, 12.0], [-1.666, 2.348, 11.984], [-8.312, 2.355, 12.016], [-4.978, -0.026, 11.973], [-1.634, -0.022, 11.998], [-8.32, 0.029, 12.032], [-3.225, -0.004, 13.206], [-0.623, 2.228, 14.691], [-4.88, -0.16, 14.924], [-3.328, 2.277, 14.555], [-6.665, 0.024, 13.223], [-6.26, 2.174, 14.682], [-10.02, 0.034, 13.295], [-8.41, 3.528, 14.803], [-3.392, 0.707, 16.873], [-2.145, 3.068, 16.747], [-6.044, 0.771, 17.042], [-4.669, 3.021, 16.938], [-8.446, 1.059, 15.983], [-7.187, 3.165, 17.066], [-0.854, 0.704, 16.986], [-9.661, 3.109, 17.103], [-2.177, -0.048, 19.289], [-0.93, 2.304, 19.289], [-4.671, -0.048, 19.289], [-3.424, 2.304, 19.289], [-7.165, -0.048, 19.289], [-5.918, 2.304, 19.289], [-9.659, -0.048, 19.289], [-8.412, 2.304, 19.289], [-3.424, 0.736, 21.659], [-2.177, 3.087, 21.659], [-5.918, 0.736, 21.659], [-4.671, 3.087, 21.659], [-8.412, 0.736, 21.659], [-7.165, 3.087, 21.659], [-0.93, 0.736, 21.659], [-9.659, 3.087, 21.659]]}, "notes_on_the_results": {"warnings": ["The first layer's atoms have moved sideways against one another by 0.6 Å in rms, so that layer has turned or rearranged under the rest of the film, and the results are for that structure.", "The first layer has been pulled out of shape. For 1 of its 8 Zn, the nearest atom of the film's other layers is 3.74 Å away, against 2.79 Å as it was laid. Parting the film just behind that layer wasn't calculated.", "The film wasn't laid on the reconstruction whose surface energy is given, but on a costlier one. On the lower one its height, its structure and any barrier could differ a good deal.", "In every placing that PET-MAD tried, some atom left its layer, so this interface is not abrupt."], "why_null": "Values of work_of_adhesion_J_per_m2, work_to_part_J_per_m2, work_to_part_before_sides_relax_J_per_m2, work_to_part_by_PET_MAD_J_per_m2, given_back_as_sides_relax_J_per_m2 and contact_angle_degrees that aren't known to be sound are left out."}, "run_times": ["search of a film's placings with PET-MAD (62 atoms): 59 s on 16 vCPUs (AMD EPYC).", "r²SCAN+rVV10 relaxation of a slab, 5 runs (30 to 62 atoms): 23 to 966 s each on 16 vCPUs (AMD EPYC, Intel Xeon)."]}